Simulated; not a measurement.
{"formula": "GaAsO4", "space_group": "C222_1", "property": "elastic stiffness", "method": {"name": "r²SCAN, from the stresses under strains of about 1% with the atoms relaxed, at 0 K", "program": "dft", "known_error": "In our tests of r²SCAN on semiconductors and insulators without moments, the bulk modulus was typically 6% from the measured one (167 crystals), and the shear modulus 4%, mostly too high (57)."}, "notes": ["The constants are the independent ones, in Voigt's notation, with x along a and y in the plane of a and b.", "The first three moduli are a polycrystal's, as Hill's means of Reuss's and Voigt's bounds, and they give the sound speeds and the Debye temperature. The hydrostatic bulk modulus is a single crystal's, in the limit of zero pressure. The minimum conductivity is Cahill's estimate of what vibrations alone would carry in the same solid fully disordered, at high temperature, and isn't the crystal's.", "An elastically stable crystal can still have unstable vibrations.", "The remaining notes are on the crystal's structure and ground state.", "A real form can lie above another if it is made at high pressure or temperature. DFT can also misrank two forms, as r²SCAN puts rutile above anatase, and hcp Co above bcc.", "The gap in r²SCAN is typically 20 to 30% too narrow, by our tests."], "caution": "Some of these results are doubtful; see the notes after them.", "values": {"bulk_modulus_GPa": 18.6, "shear_modulus_GPa": 20.9, "young_modulus_GPa": 45.6, "poisson_ratio": 0.09, "elastically_stable": true, "elastic_constants_GPa": {"C11": 31.1, "C12": 13.7, "C13": 8.5, "C22": 33.3, "C23": 10.5, "C33": 38.1, "C44": 38.2, "C55": 38.3, "C66": 20.2}, "density_g_per_cm3": 3.9, "hydrostatic_bulk_modulus_GPa": 18.6, "bulk_modulus_bounds_GPa": [18.6, 18.6], "shear_modulus_bounds_GPa": [17.7, 24.0], "universal_anisotropy_index": 1.8, "bulk_over_shear_modulus": 0.89, "young_moduli_along_x_y_z_GPa": [25.0, 26.0, 34.1], "linear_compressibilities_along_x_y_z_per_TPa": [20.3, 16.2, 17.2], "longitudinal_sound_speed_km_per_s": 3.45, "transverse_sound_speed_km_per_s": 2.31, "mean_sound_speed_km_per_s": 2.53, "debye_temperature_K": 306, "minimum_lattice_thermal_conductivity_W_per_m_K": 0.75}, "measured": ["Measured on GaAsO4 (hexagonal, P3121): density 4.2 g/cm³ (calculated from X-ray cell).", "Measured on GaAsO4 (hexagonal, P3121): density 4.2 g/cm³."], "structure": {"cell": {"a": 7.045, "b": 7.067, "c": 7.144}, "sites": [["Ga", "4a", 0.1755, 0, 0], ["As", "4b", 0, 0.3291, 0.25], ["O", "8c", 0.0215, 0.2025, 0.0515], ["O", "8c", 0.1922, 0.4671, 0.282]], "relaxed_in": "r²SCAN", "starting_structure": "a calculated one from the Materials Project"}, "ground_state": {"method": "r²SCAN", "program": "dft", "energy_above_hull_meV_per_atom": 13, "magnetic_order": "none"}, "notes_on_the_results": {"notes": ["The crystal is so anisotropic that its polycrystal's shear modulus, and what follows from that, is only a rough guide.", "The remaining notes are on the crystal's structure and ground state.", "The crystal lies 13 meV per atom above another structure of this formula, a measured one (COD 1518033) in space group P3_121."]}, "run_times": {"this_property": ["r²SCAN relaxation in a fixed cell for the elastic constants, 4 runs (12 atoms, 96 k-points): from 11 s (3 steps) to 40 s (5 steps) on 16 vCPUs (Intel Xeon), summing to 1.8 min.", "r²SCAN relaxation in a fixed cell for the elastic constants, 3 runs (12 atoms, 96 k-points, 5 steps): 2.1 to 2.3 min each on 4 vCPUs (Intel Xeon), summing to 6.5 min.", "Together these used 54 vCPU-minutes."]}}